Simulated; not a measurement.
{"material": "amorphous Zn₆₆In₁₇W₁₇ oxide", "family": "amorphous oxide semiconductors", "design": {"base": "Zn", "second": "W", "second_percent": 17, "third": "In", "third_percent": 17, "fourth": null, "fourth_percent": 0}, "nominal_atomic_percent": {"In": 7.01, "O": 58.76, "W": 7.01, "Zn": 27.22}, "method": "One cell of this glass, which learned potentials quenched from the melt and DFT then relaxed. One cell's values scatter about the glass's. Springs kept the hot anions from pairing. So fast a quench leaves more disorder than a real glass has, and the composition may really crystallise or unmix. VASP then calculated the cells in r²SCAN+rVV10 at one k-point, without spin. A cell counts as relaxed if no force is over 0.15 eV/Å. A learned potential proposes how the ions follow a strain or a field, and directions in which it slides are pinned. That can leave one cell's modulus a fifth too high. The moduli are Voigt's averages, an upper bound. Neighbours are counted within 1.32 times the cation's usual distance to its three nearest anions, and their means are over the cations. The mean bond length averages each kind of bond's median. The formation energy is from the elements' crystals and molecules, whose runs had their own cutoff and k-meshes, with no correction. The electrons' responses are plain r²SCAN's. The spectrum is of independent electrons on a finer mesh, with the empty bands raised by HSE06's shift. Tauc's line is fitted where α is 30,000 to 200,000 per cm, and no gap is given where it ends well below the cells' lowest transitions. The index is at 633 nm, from ε∞ in a finite field, with that spectrum's dispersion.", "check_against_measurements": {"summary": "Against measurements on dense films and bulk glasses of oxides and oxynitrides, this method's mean error, and its root-mean-square error in a change, were: density 1% low and 5% (45 cases); Young's modulus 18% low and 21% (29 cases); index 1% high and 3% (34 cases); dielectric constant κ 3% low and 37% (76 cases); Tauc gap 13% low and 23% (31 cases, and 1 with no value). Over amorphous materials of all sorts, they were 1% high and 2% for 50 bond lengths, and 1% high and 13% for 53 coordination numbers. No formation energy or thermal conductivity was compared.", "properties": {"density": {"bar": "met", "least_change_taken_as_resolved": "12%"}, "Young's modulus": {"bar": "missed, with an error in a change of 21% (23% among films), against a bar of 11% and 64% for predicting no change", "least_change_taken_as_resolved": "26%"}, "refractive index": {"bar": "missed, with an error in a change of 4.1% among films, against a bar of 3.5% and 19% for predicting no change", "least_change_taken_as_resolved": "7%"}, "dielectric constant κ": {"bar": "missed, with an error in a change of 37% (45% among films), against a bar of 15% and 90% for predicting no change", "least_change_taken_as_resolved": "57%"}, "mean bond length": {"bar": "missed, with an error in a change of 2.7% among films, against a bar of 2% and 22% for predicting no change", "least_change_taken_as_resolved": "4%"}, "mean coordination number": {"bar": "missed, with an error in a change of 13% (15% among films), against a bar of 10% and 69% for predicting no change", "least_change_taken_as_resolved": "17%"}}}, "atoms_in_the_cell": {"In": 6, "O": 57, "W": 7, "Zn": 27}, "density_g_per_cm3": 6.049, "youngs_modulus_gpa": 72.973, "mean_coordination": 4.65, "mean_bond_length_angstrom": 1.98, "formation_energy_ev_per_atom": -1.772, "bulk_modulus_gpa": 72.243, "shear_modulus_gpa": 27.4, "failures": [], "structure_from_the_learned_potential": {"cubic_cell_side_angstrom": 10.901, "positions_angstrom": {"In": [[4.989, 8.087, 2.228], [9.098, 8.986, 3.131], [10.091, 5.903, 7.625], [6.91, 9.741, 0.289], [2.259, 10.24, 0.664], [9.101, 0.488, 6.461]], "O": [[2.564, 8.421, 4.664], [4.731, 3.337, 0.859], [2.335, 4.28, 1.682], [5.238, 8.407, 0.149], [0.691, 6.684, 6.389], [5.22, 10.692, 4.925], [6.534, 10.231, 9.121], [0.821, 9.839, 7.237], [7.053, 9.248, 2.32], [10.589, 6.793, 9.605], [8.317, 8.32, 10.058], [5.962, 0.783, 0.726], [9.748, 4.734, 5.853], [9.896, 5.229, 0.961], [3.242, 9.952, 9.649], [8.642, 0.145, 0.042], [4.542, 5.46, 10.145], [1.104, 3.329, 10.209], [1.068, 3.983, 7.413], [5.625, 7.824, 4.247], [9.845, 2.525, 0.558], [8.402, 10.38, 4.677], [3.361, 9.568, 2.38], [2.903, 1.215, 10.799], [0.31, 10.705, 10.508], [6.534, 1.778, 3.434], [10.736, 1.244, 5.408], [0.321, 9.247, 3.567], [8.563, 7.299, 7.499], [4.666, 1.999, 8.978], [5.868, 6.169, 1.859], [6.982, 2.973, 9.333], [7.316, 3.231, 1.349], [1.032, 0.915, 1.814], [6.734, 4.899, 4.805], [9.752, 4.18, 8.892], [2.292, 0.667, 4.639], [4.07, 1.834, 2.749], [10.166, 1.529, 8.339], [3.512, 5.572, 5.194], [1.6, 3.79, 4.566], [9.625, 7.913, 1.348], [1.399, 8.436, 1.254], [8.916, 9.983, 7.967], [4.465, 2.746, 5.782], [0.764, 6.54, 3.416], [6.636, 9.164, 6.6], [3.709, 8.146, 7.188], [8.668, 7.154, 3.994], [3.178, 6.827, 2.492], [1.797, 1.62, 8.245], [6.148, 7.605, 8.739], [9.561, 0.246, 2.467], [3.683, 0.135, 7.347], [7.687, 1.957, 6.057], [7.849, 5.79, 10.504], [9.207, 3.05, 3.71]], "W": [[1.724, 8.06, 3.017], [0.274, 3.012, 8.677], [9.29, 6.92, 10.829], [7.492, 8.634, 8.067], [5.84, 2.199, 1.778], [10.129, 0.781, 0.799], [3.296, 0.861, 8.961]], "Zn": [[8.979, 3.955, 2.106], [6.718, 1.177, 9.156], [1.546, 0.448, 6.377], [5.279, 3.792, 9.74], [3.015, 2.461, 4.616], [1.771, 8.321, 6.62], [6.67, 9.484, 4.448], [4.167, 7.352, 5.386], [0.599, 0.334, 3.702], [5.888, 1.553, 5.433], [0.726, 4.576, 0.808], [8.307, 3.827, 10.32], [10.683, 10.265, 8.74], [6.029, 6.566, 10.668], [4.119, 5.272, 1.16], [10.181, 6.328, 4.744], [8.091, 3.763, 5.398], [2.669, 2.372, 1.432], [8.382, 1.266, 3.778], [1.876, 5.134, 6.079], [2.398, 5.192, 3.433], [3.833, 0.016, 3.64], [5.054, 4.441, 5.322], [4.65, 9.682, 6.452], [6.921, 6.357, 3.588], [4.387, 8.445, 9.117], [10.744, 3.154, 4.928]]}}, "structure_relaxed_by_dft": {"cubic_cell_side_angstrom": 10.85, "positions_angstrom": {"In": [[4.978, 8.045, 2.213], [9.061, 8.972, 3.111], [10.057, 5.873, 7.62], [6.869, 9.708, 0.268], [2.22, 10.144, 0.634], [9.102, 0.461, 6.446]], "O": [[2.564, 8.38, 4.639], [4.688, 3.336, 0.82], [2.323, 4.262, 1.698], [5.202, 8.363, 0.138], [0.687, 6.652, 6.363], [5.198, 10.637, 4.895], [6.472, 10.178, 9.054], [0.758, 9.794, 7.163], [7.01, 9.218, 2.303], [10.567, 6.814, 9.557], [8.247, 8.29, 10.005], [5.915, 0.782, 0.716], [9.715, 4.704, 5.865], [9.859, 5.274, 0.999], [3.18, 9.846, 9.566], [8.581, 0.174, 0.01], [4.49, 5.464, 10.057], [1.13, 3.267, 10.234], [1.112, 3.974, 7.434], [5.606, 7.778, 4.225], [9.751, 2.565, 0.532], [8.389, 10.323, 4.664], [3.327, 9.507, 2.352], [2.932, 1.149, 10.761], [0.304, 10.647, 10.472], [6.485, 1.81, 3.429], [10.699, 1.245, 5.373], [0.344, 9.232, 3.512], [8.519, 7.245, 7.448], [4.664, 1.949, 8.929], [5.863, 6.129, 1.839], [6.95, 2.992, 9.211], [7.26, 3.242, 1.32], [0.997, 0.959, 1.788], [6.718, 4.886, 4.817], [9.739, 4.176, 8.893], [2.301, 0.675, 4.599], [4.035, 1.861, 2.739], [10.1, 1.532, 8.308], [3.512, 5.534, 5.187], [1.607, 3.768, 4.564], [9.582, 7.964, 1.321], [1.397, 8.331, 1.21], [8.867, 9.924, 7.949], [4.442, 2.724, 5.835], [0.761, 6.495, 3.399], [6.61, 9.122, 6.55], [3.679, 8.079, 7.16], [8.644, 7.132, 3.963], [3.19, 6.778, 2.47], [1.772, 1.595, 8.25], [6.104, 7.525, 8.677], [9.481, 0.276, 2.441], [3.615, 0.116, 7.27], [7.671, 1.914, 6.018], [7.834, 5.763, 10.439], [9.168, 3.067, 3.694]], "W": [[1.717, 8.009, 2.994], [0.3, 2.986, 8.678], [9.268, 6.902, 10.791], [7.448, 8.576, 8.033], [5.787, 2.204, 1.766], [10.063, 0.814, 0.784], [3.285, 0.818, 8.918]], "Zn": [[8.903, 3.965, 2.092], [6.676, 1.184, 9.071], [1.572, 0.429, 6.334], [5.237, 3.776, 9.673], [3.039, 2.461, 4.593], [1.759, 8.29, 6.579], [6.653, 9.426, 4.444], [4.161, 7.313, 5.368], [0.597, 0.377, 3.677], [5.856, 1.536, 5.425], [0.719, 4.571, 0.833], [8.257, 3.789, 10.264], [10.631, 10.201, 8.716], [6.025, 6.522, 10.601], [4.071, 5.272, 1.13], [10.136, 6.307, 4.748], [8.066, 3.737, 5.403], [2.61, 2.356, 1.396], [8.331, 1.287, 3.791], [1.882, 5.102, 6.08], [2.437, 5.157, 3.446], [3.823, 0.007, 3.602], [5.057, 4.416, 5.387], [4.644, 9.624, 6.438], [6.905, 6.312, 3.568], [4.333, 8.326, 9.085], [10.701, 3.156, 4.914]]}}, "run_times": ["melt and quench on the learned potential PET-MAD-S 1.6 (with VASP's single points, to correct its pressure), 6 runs (97 to 104 atoms): 3,011 to 4,914 s each on 16 vCPUs (AMD EPYC).", "r²SCAN+rVV10 relaxation in VASP, 6 runs (97 to 104 atoms): 729 to 3,340 s each on 16 vCPUs (AMD EPYC, Intel Xeon).", "r²SCAN response to a field in VASP, 4 runs (97 to 104 atoms): 1,844 to 3,688 s each on 16 vCPUs (AMD EPYC, Intel Xeon).", "r²SCAN+rVV10 force constants in VASP, 4 runs (97 to 104 atoms): 1,787 to 2,818 s each on 16 vCPUs (AMD EPYC, Intel Xeon).", "r²SCAN+rVV10 elastic constants in VASP, 6 runs (97 to 104 atoms): 2,566 to 6,013 s each on 16 vCPUs (AMD EPYC, Intel Xeon).", "HSE06 levels in VASP, 4 runs (97 to 104 atoms): 258 to 716 s each on 16 vCPUs (AMD EPYC, Intel Xeon).", "r²SCAN optical spectrum in VASP, 4 runs (97 to 104 atoms): 1,383 to 2,225 s each on 16 vCPUs (AMD EPYC, Intel Xeon)."]}